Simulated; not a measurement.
{"formula": "SrWO4", "space_group": "Cmc2_1", "property": "large polarons", "method": {"name": "r²SCAN, by Fröhlich's model and Feynman's solution of it, from the band masses, the Born charges and the vibrations at Γ", "program": "dft", "known_error": "In our tests on six simple semiconductors and halides, the electrons' coupling lay within 20% of the value that follows from measurements in five (listed by Devreese, arXiv:cond-mat/0004497) and was half of it in CuCl (whose measured phonon we took from memory), and holes, edges of d or f bands and compounds of Pb, Bi or Po weren't tested."}, "notes": ["The values leave out spin–orbit coupling.", "The remaining notes are on the crystal's structure and ground state.", "The gap in r²SCAN is typically 20 to 30% too narrow, by our tests."], "caution": "Some of these results are doubtful; see the notes after them.", "structure": {"cell": {"a": 3.872, "b": 14.519, "c": 5.753}, "sites": [["Sr", "4a", 0, 0.1593, 0], ["W", "4a", 0, 0.4103, 0.0429], ["O", "4a", 0, 0.0807, 0.5721], ["O", "4a", 0, 0.3069, 0.2346], ["O", "4a", 0, 0.343, 0.7848], ["O", "4a", 0, 0.4747, 0.3837]], "relaxed_in": "r²SCAN", "starting_structure": "a calculated one from the Alexandria database"}, "values": {"electron_frohlich_coupling": null, "electron_polaron_binding_meV": null, "electron_polaron_mass_m_e": null, "hole_frohlich_coupling": null, "hole_polaron_binding_meV": null, "hole_polaron_mass_m_e": null, "mean_longitudinal_polar_phonon_meV": null}, "ground_state": {"method": "r²SCAN", "program": "dft", "energy_above_hull_meV_per_atom": 99, "magnetic_order": "none"}, "notes_on_the_results": {"notes": ["A vibration at Γ is imaginary, at 169i cm⁻¹, so the crystal would distort. That vibration's kinetic energy is 61% O and 34% W. The model can't be solved with that vibration. ε∞, which doesn't depend on the vibrations, is 4.57.", "The remaining notes are on the crystal's structure and ground state.", "The crystal lies 99 meV per atom above another structure of this formula, one from the Materials Project in space group I4_1/a."]}, "run_times": {"this_property": ["r²SCAN DFPT Γ-point phonons, permittivity and Born charges with their ground state (12 atoms, 60 k-points, further k-points of its own for the field's response): 36 s on 16 vCPUs (Intel Xeon).", "r²SCAN single point with band energies, 5 runs (12 atoms, 60 k-points): from 6 s (bands at 7 k-points) to 11 s (bands at 56 k-points) on 4 vCPUs (AMD EPYC), summing to 37 s.", "r²SCAN single point with band energies (12 atoms, 60 k-points, bands at 393 k-points): 31 s on 16 vCPUs (Intel Xeon).", "Together these used 20 vCPU-minutes."]}}